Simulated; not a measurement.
{"formula": "Mg2Ti7O15", "space_group": "P2_1/m", "property": "magnetic moments under pressure", "method": {"name": "r²SCAN+U (U = 1.4 eV on Ti), from cells of slightly less and more volume with the shape and atoms relaxed, at 0 K", "program": "dft", "known_error": "In our tests of r²SCAN on three strongly magnetic metals, the net moment's fall with pressure was within 12% of the measured one in two of them, but three times too small in YFe₂, and in 29 crystals whose d ln m/d ln V was 1 or more, another meta-GGA found no magnetic order in half, and typically differed by a factor of two in the rest."}, "notes": ["The remaining notes are on the crystal's structure and ground state.", "r²SCAN+U can choose the wrong magnetic order, or give one to a crystal that really has none.", "A U can give moments to a compound with one d electron that really has none, as it does the metal SrVO₃, and VO₂, whose ions really pair."], "caution": "Some of these results are doubtful; see the notes after them.", "values": {"log_moment_slope_with_log_volume": 0.34, "hydrostatic_bulk_modulus_GPa": 180}, "structure": {"cell": {"a": 5.231, "b": 10.017, "c": 10.608, "beta": 96.33}, "sites": [["Mg", "2e", 0.0085, 0.25, 0.3975], ["Mg", "2e", 0.6756, 0.25, 0.0656], ["Ti", "2e", 0.3426, 0.25, 0.7319], ["Ti", "4f", 0.1086, 0.5626, 0.3802], ["Ti", "4f", 0.2248, 0.0635, 0.9572], ["Ti", "4f", 0.4419, 0.5681, 0.7116], ["O", "2e", 0.0396, 0.25, 0.5949], ["O", "2e", 0.3662, 0.25, 0.9246], ["O", "2e", 0.7015, 0.25, 0.2592], ["O", "4f", 0.0755, 0.6129, 0.9836], ["O", "4f", 0.1506, 0.0672, 0.7716], ["O", "4f", 0.1881, 0.5642, 0.5625], ["O", "4f", 0.2557, 0.112, 0.3482], ["O", "4f", 0.4104, 0.6163, 0.318], ["O", "4f", 0.478, 0.0643, 0.1027]], "relaxed_in": "r²SCAN+U (U = 1.4 eV on Ti)", "starting_structure": "a calculated one from the Materials Project"}, "ground_state": {"method": "r²SCAN+U", "program": "dft", "energy_above_hull_meV_per_atom": 0, "magnetic_order": "ferromagnetic", "kind_of_order_is_decided_in_this_method": false}, "notes_on_the_results": {"notes": ["With 2% less and more volume (steps of 0.02 in ln V), and the shape and atoms relaxed, in the same magnetic order, the pressure changes by +3.74 and −3.45 GPa, which is a bulk modulus of 180 GPa. Each 1% of volume changes a by 0.33%, b by 0.42% and c by 0.26%, and the angles too.", "The integral of the spin density's size, which is 0.10 μB per atom, changes by −0.66% when squeezed and by +0.68% when stretched, so d ln m/d ln V is 0.34. The net moment doesn't change.", "Its elastic constants didn't settle whether the structure is mechanically stable, and these results are for it with its symmetry kept.", "The remaining notes are on the crystal's structure and ground state.", "The magnetic order is undecided, since the lowest states are too close to rank with confidence.", "The crystal comes out as a metal with its U, which suits insulators: a U favours moments, and an order of charges or orbitals that would open a gap can be missed."]}, "run_times": {"this_property": ["r²SCAN+U relaxation in a fixed cell, 7 runs (48 atoms, 200 k-points, spin-polarised): from 4.7 min (3 steps) to 10 min (6 steps) on 16 vCPUs (AMD EPYC), summing to 45 min."]}}